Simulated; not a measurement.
{"formula": "CaPd4Ag", "space_group": "F-43m", "property": "plasma frequency and Fermi velocity", "method": {"name": "r²SCAN", "program": "The DFT code and BoltzTraP2 26.3.1", "known_error": "In our tests on 28 metals, its plasma frequencies missed the measured ones by 13% in the median and were mostly too high, most of all in the magnets Fe and FeSn, at 1.7 and 2.6 times the measured."}, "notes": ["BoltzTraP2 interpolated the bands from 165 irreducible k-points. The sums over the Fermi surface are at 300 K, without spin–orbit coupling. The plasma frequency is Drude's, unscreened. All electrons are taken to have one mean free path λ, which isn't calculated. Correlations that make electrons heavier are left out."], "structure": {"cell": {"a": 7.505}, "sites": [["Ca", "4a", 0, 0, 0], ["Pd", "16e", 0.6246, 0.6246, 0.6246], ["Ag", "4c", 0.25, 0.25, 0.25]], "relaxed_in": "r²SCAN", "starting_structure": "a calculated one from the Alexandria database"}, "values": {"plasma_frequency_eV": 4.59, "rms_fermi_velocity_1e5_m_per_s": 4.8, "resistivity_times_mean_free_path_1e-16_ohm_m2": 12.1}, "ground_state": {"method": "r²SCAN", "program": "dft", "energy_above_hull_meV_per_atom": 16, "magnetic_order": "none"}, "notes_on_the_results": {"notes": ["On their own k-mesh, these sums have 0.62 states per eV and atom at the Fermi level."]}, "run_times": {"this_property": ["r²SCAN single point with band energies, 5 runs (6 atoms, 432 k-points): from 11 s (bands at 35 k-points) to 42 s (bands at 320 k-points) on 4 vCPUs (AMD EPYC), summing to 2.1 min.", "BoltzTraP2, band interpolation and Boltzmann transport, 3 runs (6 atoms, 5 bands): from 8 s (35 irreducible k-points) to 9 s (165 irreducible k-points) on 4 vCPUs (Intel Xeon), summing to 26 s.", "Together these used 10 vCPU-minutes."]}}